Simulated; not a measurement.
{"formula": "Ba3PtS2", "space_group": "Immm", "property": "spin–orbit splittings at the band edges", "method": {"name": "r²SCAN with spin–orbit coupling", "program": "dft", "known_error": "In our tests on 11 semiconductors with no atom heavier than tellurium, r²SCAN's split-off energies were typically 5% under the measured ones (in Carrier and Wei, arXiv:cond-mat/0403409), while its gaps are usually too narrow, and its spin splittings have had only one test against measurement (Sakano et al., arXiv:1205.3005)."}, "notes": ["The bands, and so the gap, were made self-consistent with spin–orbit coupling, with no atom moved.", "The crystal has an inversion, which with time reversal keeps every level twofold, so no band's spins are split.", "Coordinates of k are in the reciprocal axes of the conventional cell.", "The remaining notes are on the crystal's structure and ground state.", "The gap in r²SCAN+rVV10 is typically 20 to 30% too narrow, by our tests.", "With spin–orbit coupling a gap in r²SCAN+rVV10 is usually too narrow, so it needn't be nearer the real one than the gap without."], "structure": {"cell": {"a": 4.498, "b": 6.372, "c": 13.556}, "sites": [["Ba", "2a", 0, 0, 0], ["Ba", "4i", 0, 0, 0.3329], ["Pt", "2d", 0.5, 0, 0.5], ["S", "4j", 0.5, 0, 0.1674]], "relaxed_in": "r²SCAN+rVV10", "starting_structure": "a calculated one from the Alexandria database"}, "values": {"r²SCAN_gap_without_the_coupling_eV": 2.34, "r²SCAN_gap_with_the_coupling_eV": 2.08, "valence_top_at": "zone-boundary point k = (0.5, 0.5, 0)", "conduction_bottom_at": "zone-boundary point k = (0.5, 0.5, 0)", "valence_spin_splitting_meV": 0, "valence_spin_splitting_coefficient_α_eV_Å": 0, "conduction_spin_splitting_meV": 0, "conduction_spin_splitting_coefficient_α_eV_Å": 0}, "ground_state": {"method": "r²SCAN+rVV10", "program": "dft", "energy_above_hull_meV_per_atom": 61, "magnetic_order": "none"}, "notes_on_the_results": {"notes": ["Without the coupling, the conduction edge at the zone-boundary point k = (0.5, 0.5, 0) has three levels within 732 meV. With it, the second pair of levels there lies 610 meV higher than the first, and the third 880 meV higher. The closest fit to one threefold level has a split-off energy of 401 meV. That doesn't count as a value, since levels so far apart may be unrelated, and fit by chance.", "Without the coupling, the valence edge isn't a threefold level that lies clear of the other bands, so it gets no split-off energy."]}, "run_times": {"this_property": ["r²SCAN single point, 2 runs (6 atoms): 6 s (48 k-points) and 10 s (192 k-points) on 4 vCPUs (AMD EPYC).", "r²SCAN single point with band energies, 2 runs (6 atoms, 48 k-points): 9 s (bands at 28 k-points) and 15 s (bands at 78 k-points) on 4 vCPUs (AMD EPYC).", "r²SCAN+SOC single point with band energies (6 atoms, 48 k-points, with a search for the band edges over many further k-points): 9 s on 16 vCPUs (AMD EPYC).", "Together these used 5.1 vCPU-minutes."]}}